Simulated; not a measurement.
{"formula": "Sc2Se2S", "space_group": "C2/m", "property": "point defect", "of": {"defect": "Pm on Sc's site", "site": ["Sc", "2d", 0, 0.5, 0.5]}, "method": {"name": "HSE06 supercell at one k-point, with the atoms held where r²SCAN left them after a search in PBEsol, and corrected for its size, with the 4f electrons of Pm held in the core, as many as Pm³⁺ has", "program": "VASP 6.6.1, with our DFT code for the band gap and the permittivities, and pydefect 0.10.1 for the correction", "known_error": "This sort of defect wasn't checked systematically, but donors' levels deeper than 0.1 eV were 0.3 eV from measured ones on average, and anion vacancies' 0.5 eV; any level at which the 4f shell of Pm gains or loses an electron is missing, and so is any charge that needs one."}, "notes": ["VASP then ran HSE06 on one of the defect's structures and on the perfect cell, with the atoms held. Those are the states that were stable in r²SCAN or might become so, and the hybrid hasn't tested any other charge. The valence-band top is the perfect cell's highest level, moved by r²SCAN's step from its k-point to the true top, and the gap of 1.5 eV is HSE06's by our DFT code.", "The 4f electrons of Pm are held in the core, so any band edge, level or trapping that they would bring is left out.", "An electron that might trap itself beside it wasn't sought. Only the nearest neighbours are listed, so longer bonds may be left out."], "values": {"host_band_gap_eV": 1.53, "stable_charges": [0], "transition_levels": []}, "structure": {"cell": {"a": 6.524, "b": 11.458, "c": 6.487, "beta": 107.19}, "sites": [["Sc", "2a", 0, 0, 0], ["Sc", "2d", 0, 0.5, 0.5], ["Sc", "4g", 0, 0.3376, 0], ["Se", "8j", 0.2422, 0.164, 0.252], ["S", "4i", 0.2746, 0, 0.7685]], "relaxed_in": "r²SCAN", "starting_structure": "a calculated one, made by putting other elements into a structure from the Materials Project or the Crystallography Open Database and relaxing it with the learned potential PET-OMat"}, "ground_state": {"method": "r²SCAN", "program": "our DFT code", "energy_above_hull_meV_per_atom": 8, "magnetic_order": "none"}, "notes_on_the_results": {"notes": ["Charges from +2 to −2 were calculated, in a supercell of 50 atoms whose images lie 10.5 Å apart. There, at one mean-value k-point, away from Γ, VASP relaxed 18 defect structures with PBEsol, and then, with r²SCAN, the best at each charge that the defect held. A relaxation stops, often at its first step in the second functional, once it is predicted to gain under 4 meV more in the first or 8 meV in the second, and that gain is counted. One that runs out of steps may have up to 50 meV left. The size correction (after Kumagai and Oba) uses a static permittivity of 21 to 25 by axis. Of three sites it is on the one that is lowest at a charge of 0, by 0.30 and 0.34 eV in PBEsol. Its other charges were started only there, and on another site its levels may differ.", "The defect is neutral at every Fermi level, with no level found in the gap. No positive state was found to be stable in the gap. No negative state was found to be stable in the gap.", "Counting from the valence-band top, the study from r²SCAN's energies, in the same gap, has no level in the gap.", "At a charge of 0, it has 2 S at 2.71 Å and 4 Se at 2.85 Å, where Sc had 2 S at 2.59 Å and 4 Se at 2.71 Å.", "The remaining notes are on the crystal's structure and ground state.", "At its size, the gap in r²SCAN is typically 20 to 40% too narrow, by our tests, and can be under half the real one."]}, "run_times": {"this_property": ["Our DFT code, r²SCAN single point (10 atoms, 36 k-points): 5 s on 4 vCPUs (AMD EPYC 9R45).", "Our DFT code, HSE06 single point with band energies (10 atoms, 80 k-points, bands at 2 k-points): 2.6 min on 16 vCPUs (Intel Xeon).", "Our DFT code, r²SCAN single point with band energies (10 atoms, 100 k-points, bands at 4 k-points): 13 s on 4 vCPUs (Intel Xeon 6975P-C).", "Our DFT code, r²SCAN DFPT Γ-point phonons, permittivity and Born charges with their ground state (10 atoms, 80 k-points, further k-points of its own for the field's response): 3.5 min on 4 vCPUs (Intel Xeon Gold 6455B).", "pydefect, finite-size charge corrections, 15 runs: 2 to 4 s each on 4 vCPUs (AMD EPYC), summing to 57 s.", "Its runs, timed or not, include those on the perfect crystal, and the semilocal search for the defect's structures."]}}